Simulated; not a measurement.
{"formula": "Hf2CrNi9", "space_group": "P4/mmm", "property": "magnetocrystalline anisotropy and orbital moments", "method": {"name": "r²SCAN with spin–orbit coupling, in the projected form, by second variation, summed by tetrahedra", "program": "dft", "known_error": "On 20 ferromagnetic metals in our tests, given their measured structures and orders, it had the measured easy direction for 16 and the anisotropy constant within a factor of two for 10, but another order can reverse its sign. r²SCAN has no unique form for spins that can tilt. On 60 random magnets with small cells, in the DFT code but with smearing, older PAW data and coarser k-meshes, the spin–orbit part in its multicollinear form, which we trust less, differed from the projected form's by a median of 21%, and had the other sign for 6. In the projected form, second variation came within 10% of self-consistent runs for 56 of the 58 of those that had both."}, "notes": ["With so heavy an element, second variation can be a third off a self-consistent result.", "The anisotropy is for 0 K, and includes the dipolar energy. We haven't tested the orbital moments against measurements.", "An element's sites are numbered as they come in the structure.", "The remaining notes are on the crystal's structure and ground state.", "r²SCAN puts the magnetic metals Cr, Fe and Co too low in energy beside many of their compounds, so one that has been made can seem unstable, most of all where that element is among its competing phases.", "r²SCAN can give a metal moments that are too large, or that the real one lacks, and can choose the wrong order."], "structure": {"cell": {"a": 3.652, "c": 10.87}, "sites": [["Hf", "2g", 0, 0, 0.3274], ["Cr", "1a", 0, 0, 0], ["Ni", "1c", 0.5, 0.5, 0], ["Ni", "2e", 0, 0.5, 0.5], ["Ni", "2h", 0.5, 0.5, 0.3294], ["Ni", "4i", 0, 0.5, 0.1568]], "relaxed_in": "r²SCAN", "starting_structure": "a calculated one from the Alexandria database"}, "values": {"anisotropy_constant_MJ_per_m3": -1.27, "anisotropy_energy_meV_per_magnetic_atom": -1.1, "easy_plane_at_right_angles_to": "c", "direction_is_clear_of_the_k_point_error": true, "spin_magnetisation_T": 0.2, "orbital_moments_μB": {"spins along c": {"Cr": 0.01, "Ni1": 0.023, "Ni3": 0.003, "Ni4": 0.012}, "spins along a": {"Cr": 0.024, "Ni1": 0.022, "Ni3": 0.002, "Ni4": 0.014}}}, "ground_state": {"method": "r²SCAN", "program": "dft", "energy_above_hull_meV_per_atom": 47, "magnetic_order": "ferromagnetic"}, "notes_on_the_results": {"notes": ["Spin–orbit coupling is added to the collinear state by second variation. In r²SCAN the spin moments within atomic spheres are Cr 2.62, Ni1 −0.17 μB.", "The spins lie in the plane at right angles to c. Along c they cost 1.15 meV per magnetic atom more, so K = −1.27 MJ/m³, to within about 0.39 from the k-points and how they are summed.", "In meV per magnetic atom, the energy along a less that along c is made of −0.41 from spin–orbit coupling in second variation with smearing, −0.70 from removing the smearing and −0.03 from the dipolar fields between the atoms (without a sample's shape). Half the change in each element's spin–orbit energy is Hf −0.30, Cr +0.11, Ni −0.22. That splits what two elements cause together equally between them, and would add up to the first part if second order were exact. The shares leave out what removing the smearing adds, so they are at best a rough guide to which element causes the anisotropy.", "Orbital moments are means over a site's atoms, projected on orthogonalised (Löwdin) atomic orbitals, in second variation, and positive where parallel to the atom's spin.", "The anisotropy field 2|K|/M would be 16.3 T, but no field, magnetic hardness or energy product is given as a value where μ₀M is under 0.2 T.", "The dipolar part is summed over the spin density of the run without spin–orbit coupling. It leaves out each atom's field on itself, taking an atom to be all the points that lie nearest to it.", "In its projected form, r²SCAN sees the spin density only along the direction that is being tested, so a tilt of the spins away from that direction has no exchange field.", "The finest k-mesh has 7,776 points. The directions' energies are summed on it by tetrahedra, which have no smearing but converge more slowly with the k-mesh. The density, the spin and orbital moments and the elements' shares have a Gaussian smearing of 0.1 eV. The PAW data and the cutoff, of 528 eV, are the defaults of the DFT code."]}, "run_times": {"this_property": ["r²SCAN single point (12 atoms, 288 k-points, spin-polarised): 16 s on 8 vCPUs (Intel Xeon).", "NumPy and SciPy, dipolar sum over the spin density: 3 s on 8 vCPUs (Intel Xeon).", "r²SCAN single point with force-theorem magnetic anisotropy, continued from the converged state, 2 runs (12 atoms, 288 k-points, spin-polarised): 2.2 min (2,304-point k-mesh for the non-self-consistent bands) and 4.8 min (7,776-point k-mesh for the non-self-consistent bands) on 8 vCPUs (Intel Xeon).", "Together these used 59 vCPU-minutes."]}}